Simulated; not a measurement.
{"material": "amorphous Zr₇₃Al₂₇", "family": "amorphous metals", "design": {"base": "Zr", "second": "Al", "second_percent": 27, "third": null, "third_percent": 0, "fourth": null, "fourth_percent": 0}, "nominal_atomic_percent": {"Al": 27.0, "Zr": 73.0}, "method": "One cell of this glass, which learned potentials quenched from the melt and DFT then relaxed. One cell's values scatter about the glass's. So fast a quench leaves more disorder than a real glass has, and the composition may really crystallise or unmix. VASP then calculated the cells in r²SCAN at one k-point, without spin. A cell counts as relaxed if no force is over 0.15 eV/Å. For the moduli, our DFT code relaxed the atoms of this cell further, to a tolerance of 0.01 eV/Å, in r²SCAN at one k-point, at VASP's volume and with spin treated as in VASP. No atom moved by more than 0.07 Å. Our DFT code then relaxed the atoms again under each of six strains, at ±1%. A cell gives no moduli if an atom then moves by over 0.15 Å. One k-point is coarse for a metal, so a finer mesh could move the moduli either way. The moduli are Voigt's averages, an upper bound. Neighbours are counted within the mean of their solid-angle shells, and their means are over the atoms. The mean bond length averages each kind of bond's median. The formation energy is from the elements' crystals and molecules, whose runs had their own cutoff and k-meshes, with no correction.", "check_against_measurements": {"summary": "Against measurements on amorphous metals, this method's mean error, and its root-mean-square error in a change, were: density 3% high and 9% (31 cases); Young's modulus 9% low and 17% (58 cases, and 2 with no value). Over amorphous materials of all sorts, they were 1% high and 2% for 50 bond lengths, and 1% high and 13% for 53 coordination numbers. No formation energy or thermal conductivity was compared. Magnetisations were compared almost only for alloys rich in Fe, Co and Ni. The spins start parallel, so a dilute alloy can keep a moment here and really be no ferromagnet, as Co₄₅Y₅₅ did, with 0.12 T. Moduli for which DFT relaxed the atoms under strain, as here, weren't compared with measurements. In those that were, a learned potential proposed how the atoms shift, which relaxes them less fully, and so gives stiffer values. So this record's method is probably further below measured moduli, on average, than that comparison shows.", "properties": {"density": {"bar": "missed, with an error in a change of 9%, against a bar of 5.5% and 80% for predicting no change", "least_change_taken_as_resolved": "10%"}, "Young's modulus": {"bar": "unchecked", "least_change_taken_as_resolved": "22%"}}}, "atoms_in_the_cell": {"Al": 28, "Zr": 75}, "density_g_per_cm3": 5.736, "youngs_modulus_gpa": 85.912, "mean_coordination": 12.117, "mean_bond_length_angstrom": 3.114, "formation_energy_ev_per_atom": -0.174, "bulk_modulus_gpa": 96.246, "shear_modulus_gpa": 31.79, "failures": [], "structure_from_the_learned_potential": {"cubic_cell_side_angstrom": 13.013, "positions_angstrom": {"Al": [[8.814, 12.985, 9.353], [0.37, 6.718, 2.678], [9.51, 5.298, 11.821], [0.575, 12.181, 7.684], [9.933, 10.378, 11.601], [7.707, 5.229, 7.236], [5.493, 3.871, 7.937], [9.531, 5.781, 9.205], [0.722, 11.098, 1.184], [4.002, 7.588, 1.027], [10.835, 7.176, 2.894], [7.467, 11.118, 10.56], [1.49, 6.918, 0.259], [1.438, 7.728, 7.467], [8.01, 11.025, 6.215], [11.963, 10.362, 6.537], [0.072, 2.026, 10.431], [12.993, 12.746, 5.254], [12.618, 10.757, 11.813], [8.134, 12.911, 2.026], [5.287, 0.06, 3.389], [6.448, 8.36, 1.445], [2.843, 12.214, 0.06], [4.151, 8.227, 6.696], [8.64, 7.788, 7.81], [9.785, 9.606, 2.515], [0.091, 3.158, 1.553], [1.685, 3.686, 9.243]], "Zr": [[7.83, 2.95, 12.713], [10.06, 2.052, 2.239], [4.748, 3.625, 0.386], [11.281, 7.848, 10.963], [2.247, 9.443, 12.146], [11.865, 4.562, 3.779], [1.581, 12.328, 10.331], [5.641, 0.382, 0.44], [4.622, 10.564, 1.569], [2.676, 1.709, 1.549], [2.793, 0.44, 5.876], [7.981, 0.661, 4.866], [8.19, 3.859, 4.732], [5.286, 5.364, 5.48], [12.674, 7.749, 5.213], [2.34, 6.29, 5.008], [4.165, 2.889, 3.681], [10.469, 12.973, 7.124], [3.807, 1.451, 8.612], [12.038, 4.687, 9.978], [1.513, 4.09, 12.207], [7.201, 10.454, 3.481], [9.286, 7.806, 0.393], [7.846, 2.19, 7.588], [2.478, 4.924, 2.187], [9.797, 9.032, 5.357], [1.098, 2.585, 4.305], [8.23, 8.089, 10.627], [6.393, 12.547, 7.93], [10.193, 12.056, 4.122], [4.648, 11.712, 10.852], [6.717, 6.081, 12.682], [0.268, 9.791, 9.176], [3.322, 8.781, 9.448], [1.036, 6.806, 10.332], [8.021, 7.181, 3.373], [7.647, 10.643, 0.364], [9.943, 6.149, 5.604], [10.39, 3.766, 7.363], [11.521, 7.457, 8.031], [3.465, 11.373, 8.054], [6.878, 2.545, 2.478], [6.359, 9.678, 8.383], [2.032, 8.966, 2.668], [4.307, 3.861, 10.506], [10.914, 1.955, 5.042], [5.686, 5.503, 2.478], [6.416, 1.381, 10.479], [5.96, 6.823, 8.897], [4.695, 8.267, 3.785], [4.901, 10.967, 5.4], [12.648, 0.494, 2.603], [8.987, 0.27, 12.245], [11.101, 2.793, 12.519], [9.15, 4.92, 1.845], [12.478, 10.258, 3.575], [2.439, 12.081, 3.247], [9.792, 2.56, 10.007], [2.919, 3.501, 6.467], [3.311, 5.763, 8.21], [3.02, 1.549, 11.485], [1.832, 10.114, 5.756], [12.257, 8.754, 0.789], [9.749, 10.263, 8.635], [0.239, 0.577, 12.798], [5.498, 9.001, 11.724], [0.064, 1.958, 7.461], [3.842, 6.486, 11.454], [11.93, 5.65, 0.39], [6.88, 8.031, 5.761], [10.805, 11.75, 0.966], [5.537, 1.775, 5.876], [7.246, 4.444, 10.139], [0.182, 5.027, 6.862], [11.54, 12.669, 10.025]]}}, "structure_relaxed_by_dft": {"cubic_cell_side_angstrom": 13.005, "positions_angstrom": {"Al": [[8.749, 12.927, 9.313], [0.379, 6.73, 2.672], [9.518, 5.386, 11.81], [0.63, 12.178, 7.701], [9.837, 10.358, 11.594], [7.714, 5.171, 7.224], [5.473, 3.853, 7.948], [9.559, 5.802, 9.155], [0.669, 11.089, 1.148], [4.015, 7.635, 0.983], [10.852, 7.157, 2.98], [7.449, 11.01, 10.419], [1.517, 6.95, 0.234], [1.451, 7.657, 7.443], [8.12, 11.152, 6.216], [11.971, 10.389, 6.53], [12.961, 2.028, 10.367], [0.0, 12.737, 5.259], [12.554, 10.649, 11.768], [8.03, 12.896, 2.054], [5.384, 0.014, 3.407], [6.46, 8.39, 1.454], [2.767, 12.242, 0.124], [4.171, 8.16, 6.67], [8.621, 7.761, 7.752], [9.81, 9.563, 2.578], [12.942, 3.285, 1.664], [1.698, 3.636, 9.289]], "Zr": [[7.843, 3.023, 12.653], [10.026, 2.026, 2.29], [4.729, 3.75, 0.471], [11.259, 7.862, 10.958], [2.276, 9.457, 12.079], [12.052, 4.642, 4.039], [1.514, 12.282, 10.401], [5.434, 0.655, 0.501], [4.692, 10.642, 1.506], [2.471, 1.856, 1.347], [2.848, 0.335, 6.005], [8.001, 0.742, 4.834], [8.286, 3.863, 4.709], [5.297, 5.241, 5.433], [12.712, 7.75, 5.224], [2.318, 6.241, 4.993], [4.116, 2.828, 3.537], [10.512, 0.022, 7.155], [3.862, 1.482, 8.609], [12.026, 4.725, 10.057], [1.411, 4.066, 12.197], [7.251, 10.356, 3.529], [9.195, 7.841, 0.462], [7.811, 2.186, 7.606], [2.454, 4.929, 2.205], [9.749, 9.023, 5.396], [1.134, 2.441, 4.238], [8.234, 8.083, 10.547], [6.314, 12.571, 7.798], [10.205, 12.039, 4.137], [4.776, 11.69, 11.201], [6.747, 6.088, 12.653], [0.365, 9.775, 9.125], [3.336, 8.643, 9.374], [1.024, 6.843, 10.319], [8.065, 7.082, 3.36], [7.437, 10.772, 0.243], [10.01, 6.116, 5.638], [10.369, 3.681, 7.398], [11.52, 7.531, 8.031], [3.518, 11.376, 8.307], [6.951, 2.686, 2.476], [6.462, 9.647, 8.141], [2.02, 9.023, 2.63], [4.369, 3.788, 10.59], [10.944, 1.963, 5.089], [5.633, 5.604, 2.49], [6.386, 1.283, 10.509], [5.953, 6.791, 8.818], [4.668, 8.37, 3.754], [4.875, 10.965, 5.476], [12.596, 0.47, 2.563], [8.904, 0.315, 12.265], [11.089, 2.83, 12.507], [9.305, 4.884, 1.819], [12.504, 10.311, 3.586], [2.47, 12.119, 3.247], [9.843, 2.443, 9.971], [2.866, 3.525, 6.403], [3.325, 5.692, 8.168], [2.933, 1.486, 11.445], [1.85, 10.083, 5.818], [12.216, 8.703, 0.869], [9.784, 10.208, 8.643], [0.085, 0.54, 12.742], [5.516, 8.926, 11.603], [0.15, 1.951, 7.432], [3.871, 6.469, 11.428], [11.97, 5.7, 0.325], [6.86, 7.862, 5.654], [10.71, 11.68, 0.958], [5.511, 1.834, 5.779], [7.305, 4.39, 10.104], [0.171, 5.044, 6.982], [11.509, 12.597, 10.005]]}}, "run_times": ["tight r²SCAN relaxation in our DFT code, 6 runs (97 to 103 atoms): 39 to 122 s each on 16 vCPUs (Intel Xeon).", "r²SCAN relaxations in our DFT code at a strain of each sign, 24 runs (97 to 103 atoms): 42 to 176 s each on 16 vCPUs (AMD EPYC, Intel Xeon)."]}